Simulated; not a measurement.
{"formula": "Ca2IrGa2", "space_group": "C2/m", "property": "optical response and colour of a metal", "method": {"name": "r²SCAN", "program": "dft", "known_error": "In our tests on 21 metals, its reflectance near 633 nm missed the measured one by 4 percentage points in the median, but by 19 to 28 in copper, TiN and AuAl₂, and in an earlier test by 38 in VN."}, "notes": ["The spectrum is that of independent particles, without local fields or spin–orbit coupling. The free electrons' damping isn't calculated, but taken as 0.1 eV. The transitions between bands are smeared by 0.1 eV, and their lifetimes, which would smooth peaks and dips, are left out.", "A reflectance is a flat surface's at normal incidence, and the colour is that of its mirror reflection in daylight. They and ε are means over polarisations. The film is free-standing and has that mean ε, and the sunlight is AM1.5G. The sphere is far smaller than the wavelength, and a value for a range is a mean over photon energy.", "The lowest plasmon is taken as the first energy at which ε₁ rises through zero with an ε₂ under 2, or under 5 if that zero is sharp. The strongest peak of energy loss can lie far higher. Over 8 eV ε₁ often grazes zero, so the plasmon can be many eV wide, and another zero could have counted. Its energy hasn't been tested against measurement."], "structure": {"cell": {"a": 10.636, "b": 4.436, "c": 10.676, "beta": 118.07}, "sites": [["Ca", "4i", -0.0003, 0, 0.166], ["Ca", "4i", 0.1953, 0, 0.6181], ["Ir", "4i", 0.2811, 0, 0.1421], ["Ga", "4i", 0.341, 0, 0.9396], ["Ga", "4i", 0.5037, 0, 0.6227]], "relaxed_in": "r²SCAN", "starting_structure": "a calculated one from the Alexandria database"}, "values": {"unscreened_plasma_energy_of_free_electrons_eV": 2.93, "least_unscreened_plasma_energy_over_polarisations_eV": 1.88, "polarisation_of_plasmon_and_onset": "in the direction in which the crystal conducts best", "lowest_plasmon_eV": 12.94, "interband_onset_eV": null, "reflectance_percent": {"450 nm": 48, "550 nm": 51, "633 nm": 50, "650 nm": 50}, "permittivity_at_633_nm": {"ε1": -0.87, "ε2": 16}, "interband_ε2": {"0.5 eV": 67, "0.75 eV": 36, "1 eV": 27, "1.25 eV": 19, "1.5 eV": 18, "2 eV": 15, "3 eV": 9.1, "5 eV": 5.1}, "plasmonic_quality_−ε1/ε2_at_633_nm": 0.06, "colour_CIELAB": {"L*": 77, "a*": -1, "b*": 3, "C*": 3}, "sunlight_absorbed_by_an_opaque_piece_percent": 45, "daylight_through_a_10_nm_film_percent": 31, "width_of_hyperbolic_range_eV": 0.0, "absorption_of_a_small_sphere_in_water_um2_per_um3": {"400 to 700 nm": 21, "700 to 1350 nm": 7.2}, "mean_interband_ε2_from_800_to_2500_nm": 30}, "ground_state": {"method": "r²SCAN", "program": "dft", "energy_above_hull_meV_per_atom": 41, "magnetic_order": "none"}, "notes_on_the_results": {"notes": ["The free electrons' plasma energy is 2.93 eV (3.8 along b, 2.8 nearly perpendicular to the ab plane and 1.9 at 10° from a). The plasmon is given for light polarised in the direction in which the crystal conducts best. That polarisation's ε₁ first rises through zero at 4.42 eV, but with an ε₂ of 4.8 that is too damped to count as a plasmon. With such a loss a zero counts only if its width is under a fifth of its energy, and this one's width is more than that energy. The lowest zero that is sharp, or has little loss, is the plasmon at 12.94 eV.", "For light polarised in the direction in which the crystal conducts best, the ε₂ of the transitions between bands is already over 1 at 0.3 eV, the lowest energy that is looked at, so no onset is given. A clear window, in which it stays under 1 just above the plasmon, is looked for only where the plasmon lies under 5 eV.", "At 633 nm, by axis, ε is −3.9 + 20i nearly perpendicular to the ab plane, −2.4 + 14i along b and 3.6 + 13i at 10° from a. Depending on the polarisation, the reflectance runs from 42 to 57%, a contrast of 15 points.", "The absorption of a small sphere of it in water has no strong, clear peak between 0.5 and 5 eV, but rises to 77 μm² per μm³ by 5 eV. The sphere's plasmon needs ε₁ near −3.5 and a small ε₂.", "From 0.3 eV, the lowest energy that is looked at, to 6.35 eV, ε₁ is negative for one polarisation and positive for another, and that is the widest of several such stretches. But to count as hyperbolic it has to be larger in size than ε₂ in both, and no such range is 0.05 eV wide. Within that stretch it comes nearest at 4.12 eV, where ε is −1.3 + 4.2i perpendicular to the ab plane and 2.2 + 6.9i along a."]}, "run_times": {"this_property": ["r²SCAN single point with independent-particle optics (10 atoms, 288 k-points, 144-point k-mesh for the optics, 157 bands, k·p interpolation between the k-points): 54 s on 16 vCPUs (AMD EPYC)."]}}